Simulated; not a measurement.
{"formula": "Eu2HoTaO6", "space_group": "P2_1/c", "property": "vacancy", "of": {"defect": "Ho vacancy", "charge": 0}, "method": {"name": "r²SCAN supercell, relaxed in a fixed cell", "program": "our DFT code", "known_error": "In 25 pure metals the vacancy's energy was 0.3 eV from the measured one on average and up to 1.1 eV off, and five vacancies other than O's in compounds with a gap were 0.2 to 1.1 eV too low; no alloy or metallic compound was checked, and of magnetic compounds only two oxides, whose O vacancies were 0.3 and 0.9 eV too high."}, "notes": ["It is in an antiferromagnetic supercell of 80 atoms that repeats every 11.5 Å.", "The 4f electrons of Ho are held in the core, so a vacancy's electrons or holes can't change their number here. If they do in the real crystal, the vacancy takes less energy.", "Without a U, a semilocal functional misjudges the 4f shell of Eu. So a vacancy that changes the number of 4f electrons may be 1 eV or more off, and in an oxide one that adds to them is probably too cheap.", "In the compound the chemical potential of Ho is at most its element's, and wherever it is lower, the vacancy costs less by as much.", "Only the neutral defect was calculated, though in a crystal with a gap a charged one may cost less.", "The remaining notes are on the crystal's structure and ground state.", "Ho is calculated as trivalent, with its 4f electrons held in the core, so their moment and levels are left out. Its PAW file is pslibrary's, regenerated with an added f projector that was set by agreement with VASP.", "r²SCAN can make the volume of a compound of divalent Eu 5% too small.", "r²SCAN puts europium's filled 4f states too high, so the real gap may be much wider than r²SCAN's.", "r²SCAN can choose the wrong magnetic order, or give one to a crystal that really has none."], "caution": "Some of these results are doubtful; see the notes after them.", "structure": {"cell": {"a": 5.75, "b": 5.871, "c": 9.983, "beta": 124.93}, "sites": [["Eu", "4e", 0.2621, 0.0456, 0.7497], ["Ho", "2a", 0, 0, 0], ["Ta", "2d", 0.5, 0, 0.5], ["O", "4e", 0.1738, 0.0275, 0.2649], ["O", "4e", 0.2694, 0.6962, 0.0464], ["O", "4e", 0.3582, 0.2233, 0.0509]], "relaxed_in": "r²SCAN", "starting_structure": "a calculated one from the Materials Project"}, "values": {"formation_energy_with_its_atom_put_in_its_element_eV": 3.65, "the_same_with_no_atom_moved_eV": 6.65, "element_as": "hcp Ho (space group P6_3/mmc; taken without spin, though weak 5d moments would lower that metal by about 20 meV per atom in r²SCAN with 4f frozen)", "change_of_net_moment_without_the_4f_moments_of_Ho_muB": null}, "ground_state": {"method": "r²SCAN", "program": "our DFT code", "energy_above_hull_meV_per_atom": 0, "magnetic_order_without_the_4f_moments_of_Ho": "antiferromagnetic"}, "notes_on_the_results": {"notes": ["Relaxing moves the nearest atoms: 6 O by 0.13 Å outwards on average.", "It has no net moment in this cell, where both spins share an odd number of electrons equally, though a lone vacancy would have at least one unpaired. The crystal's gap in r²SCAN is 0.58 eV, and the vacancy leaves 2.5 electrons in it, about 0.1 eV above the valence band, and 3.0 empty states about 0.1 eV above the valence band. Further filled levels lie up to about 0.1 eV above the valence band.", "Many real oxides, nitrides and halides trap a hole on one or two anions beside a cation's vacancy, and a functional without exact exchange tends to spread it. So such a vacancy's empty levels may lie much deeper in the gap, and nothing here shows that it is a shallow acceptor.", "A learned potential (PET-OMat) gave DFT its first guess, and found no other low minimum by pushing the atoms around this vacancy. From the undistorted crystal, DFT reached the same energy. Seven further starting structures for DFT had a new bond between two of the vacancy's anions, or one anion moved into the empty site. Those gave no clearly lower form.", "The remaining notes are on the crystal's structure and ground state.", "Learned potentials relaxed some other structures of this formula and put them higher, and DFT didn't calculate them, so one may still be lower.", "Going by its formulas, the lowest mixture of competing phases holds more trivalent Eu than the crystal does. r²SCAN binds that ion too weakly, and so puts the crystal too low against that mixture.", "A further run in VASP shows that spin–orbit coupling may open, close or invert a gap in the ground state."]}, "run_times": {"this_property": ["The learned potential PET-OMat, relaxations of a supercell with a vacancy (79 atoms, 1 defect position): 73 s on 16 vCPUs (AMD EPYC).", "Our DFT code, r²SCAN relaxation in a fixed cell, 10 runs (2×2×2 k-mesh, spin-polarised): from 2.7 min (79 atoms, 7 steps) to 12 min (79 atoms, 12 steps) on 16 vCPUs, summing to 72 min.", "Our DFT code, r²SCAN single point, 12 runs (spin-polarised): from 45 s (20 atoms, 192 k-points) to 18 min (79 atoms, 48 k-points) on 16 vCPUs, summing to 43 min.", "Our DFT code, r²SCAN single point (20 atoms, 32 k-points, spin-polarised): 50 s on 4 vCPUs (Intel Xeon).", "Together these used 31 vCPU-hours.", "Its runs, timed or not, include those on the perfect crystal, but not any shared ones behind its element's energy."]}}